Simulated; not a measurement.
{"formula": "Sc4Co2Ag", "space_group": "R-3m", "property": "plasma frequency and Fermi velocity", "method": {"name": "r²SCAN", "program": "The DFT code and BoltzTraP2 26.3.1", "known_error": "In our tests on 28 metals, its plasma frequencies missed the measured ones by 13% in the median and were mostly too high, most of all in the magnets Fe and FeSn, at 1.7 and 2.6 times the measured."}, "notes": ["BoltzTraP2 interpolated the bands from 642 irreducible k-points. The sums over the Fermi surface are at 300 K, without spin–orbit coupling, averaged over magnetic domains. The plasma frequency is Drude's, unscreened. All electrons are taken to have one mean free path λ, which isn't calculated. Correlations that make electrons heavier are left out.", "These are the figures of the magnetic order that is given, and can change much with that order.", "The remaining notes are on the crystal's structure and ground state.", "r²SCAN puts the magnetic metals Cr, Fe and Co too low in energy beside many of their compounds, so one that has been made can seem unstable, most of all where that element is among its competing phases.", "r²SCAN can give a metal moments that are too large, or that the real one lacks, and can choose the wrong order."], "caution": "The crystal's structure or ground state is in some doubt; see the notes after the results.", "structure": {"cell": {"a": 4.543, "c": 21.599}, "sites": [["Sc", "6c", 0, 0, 0.1322], ["Sc", "6c", 0, 0, 0.3846], ["Co", "6c", 0, 0, 0.2538], ["Ag", "3a", 0, 0, 0]], "relaxed_in": "r²SCAN", "starting_structure": "a guess, made by putting other elements into a known structure and scaling its cell"}, "values": {"plasma_frequency_eV": 3.0, "rms_fermi_velocity_1e5_m_per_s": 3.26, "resistivity_times_mean_free_path_1e-16_ohm_m2": 18.8, "lowest_plasma_frequency_eV": 2.79, "highest_plasma_frequency_eV": 3.11, "resistivity_times_mean_free_path_along_best_axis_1e-16_ohm_m2": 17.5, "resistivity_times_mean_free_path_along_worst_axis_1e-16_ohm_m2": 22.0}, "ground_state": {"method": "r²SCAN", "program": "dft", "energy_above_hull_meV_per_atom": 148, "magnetic_order": "antiferromagnetic"}, "notes_on_the_results": {"notes": ["The plasma frequency is 3.11 eV in the ab plane and 2.79 along c, with a root mean square of 3.00. On their own k-mesh, these sums have 0.60 states per eV and atom at the Fermi level.", "The resistivity times λ is 17.5 × 10⁻¹⁶ Ω m² in the ab plane and 22.0 along c, with a harmonic mean of 18.8.", "The remaining notes are on the crystal's structure and ground state.", "In its magnetic order, a distortion strains the crystal by up to 0.3% and shifts atoms by up to 0.01 Å, which is averaged out in the structure that is given."]}, "run_times": {"this_property": ["r²SCAN single point with band energies, 6 runs (14 atoms, 432 k-points, spin-polarised): from 55 s (bands at 86 k-points) to 91 s (bands at 320 k-points) on 16 vCPUs (AMD EPYC), summing to 6.5 min.", "BoltzTraP2, band interpolation and Boltzmann transport, 3 runs (14 atoms): from 4 s (16 bands, 248 irreducible k-points) to 6 s (18 bands, 642 irreducible k-points) on 4 vCPUs (Intel Xeon), summing to 15 s.", "Together these used 1.8 vCPU-hours."]}}